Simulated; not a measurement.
{"formula": "MgInAlTe4", "space_group": "I-4", "property": "point defect", "of": {"defect": "In on Mg's site"}, "method": {"name": "DD-RSH-CAM supercell at one k-point, with the atoms held where r²SCAN+rVV10 left them after a search in PBEsol, and corrected for its size", "program": "VASP 6.6.1, with our DFT code for the band gap and the permittivities, and pydefect 0.10.1 for the correction"}, "notes": ["Charges from +1 to −1 were calculated, in a supercell of 56 atoms whose images lie 12.4 Å apart. There, at one mean-value k-point, away from Γ, VASP relaxed twelve defect structures with PBEsol, and then, with r²SCAN+rVV10, the best at each charge that the defect held. A relaxation stops, often at its first step in the second functional, once it is predicted to gain under 4 meV more in the first or 8 meV in the second, and that gain is counted. One that runs out of steps may have up to 50 meV left. The size correction (after Kumagai and Oba) uses a static permittivity of 9.2 to 10.1 by axis.", "VASP then ran DD-RSH-CAM on four of the defect's structures and on the perfect cell, with the atoms held. Those are the states that were stable in r²SCAN or might become so, and the hybrid hasn't tested any other charge. The valence-band top is the perfect cell's highest level, moved by r²SCAN's step from its k-point to the true top, and the gap of 2.5 eV is DD-RSH-CAM's by our DFT code. These values leave out spin–orbit coupling, which narrows the ground state's gap by 0.24 eV. DD-RSH-CAM's share of exact exchange falls from 100% at short range to 14% at long range, which is the inverse of the crystal's electronic permittivity, and is half way between at 0.4 Å.", "Only the nearest neighbours are listed, so longer bonds may be left out.", "The remaining notes are on the crystal's structure and ground state.", "The gap in r²SCAN+rVV10 is typically 20 to 30% too narrow, by our tests.", "With spin–orbit coupling a gap in r²SCAN+rVV10 is usually too narrow, so it needn't be nearer the real one than the gap without."], "caution": "Some of these results are doubtful; see the notes after them.", "values": {"host_band_gap_eV": 2.51, "stable_charges": [1, 0, -1], "transition_levels": [{"charges": "+1/0", "above_valence_band_eV": 2.07, "below_conduction_band_eV": 0.44}, {"charges": "0/-1", "above_valence_band_eV": 2.08, "below_conduction_band_eV": 0.43}]}, "structure": {"cell": {"a": 6.198, "c": 12.212}, "sites": [["Mg", "2a", 0, 0, 0], ["In", "2c", 0, 0.5, 0.25], ["Al", "2b", 0, 0, 0.5], ["Te", "8g", 0.2144, 0.2608, 0.6303]], "relaxed_in": "r²SCAN+rVV10", "starting_structure": "a calculated one, made by putting other elements into a structure from the Materials Project or the Crystallography Open Database and relaxing it with the learned potential PET-OMat"}, "ground_state": {"method": "r²SCAN+rVV10", "program": "our DFT code", "energy_above_hull_meV_per_atom": 0, "magnetic_order": "none"}, "notes_on_the_results": {"notes": ["As the Fermi level rises through the gap, the defect's charge goes from +1 to 0, then −1. (+1/0) lies 2.07 eV above the valence-band top and 0.44 eV below the conduction-band bottom. (0/−1) lies 2.08 eV above the valence-band top and 0.43 eV below the conduction-band bottom.", "Counting from the valence-band top, the study from r²SCAN+rVV10's energies, in HSE06's gap of 2.2 eV, has (+1/0) at 1.79 eV; (0/−1) unsettled at 2.01 eV. That puts (+1/0) 0.39 eV below HSE06's conduction-band bottom. That study's energy at a charge of 0 isn't plain r²SCAN's, whose self-interaction tends to spread a carrier. The trapped electron's energy is taken from its orbital, as calculated in the same structure without that carrier. Not all of that study's levels are settled.", "At a charge of +1, it has 4 Te at 2.82 Å, where Mg had 4 Te at 2.80 Å. At a charge of 0, with one unpaired electron and 76% of the atoms' spin on one In and three Te, it has 4 Te at 2.98 Å, where Mg had 4 Te at 2.80 Å. At a charge of −1, it has 4 Te at 3.06 to 3.33 Å, 1 In at 3.53 Å and 1 Al at 3.64 Å, where Mg had 4 Te at 2.80 Å, and lies 1.0 Å off the site.", "With self-interaction taken out, the study in r²SCAN traps an electron 0.39 eV from the conduction-band bottom, at a charge of 0. Methods can differ by half an eV or more on such a carrier, even on one structure.", "The charge 0 is stable by only 0.01 eV, which is within this method's error, so it may not be stable at all."], "on_the_method": {"known_error": "This sort of defect wasn't checked systematically, but donors' levels deeper than 0.1 eV were 0.4 eV from measured ones on average, and anion vacancies' 0.2 eV."}}, "run_times": {"this_property": ["Our DFT code, r²SCAN DFPT permittivity and Born charges with their ground state (7 atoms, 75 k-points, 7×7×7 k-mesh for the density and further k-points of its own for the field's response): 62 s on 16 vCPUs (AMD EPYC).", "Our DFT code, RPA@r²SCAN dielectric matrix at one q-point with its ground state (7 atoms, 4 k-points, 979 empty bands, 150 eV screening cutoff): 88 s on 16 vCPUs (Intel Xeon).", "Our DFT code, DD-RSH-CAM single point (7 atoms, 4×4×4 k-mesh): 2.0 min on 16 vCPUs (Intel Xeon).", "Our DFT code, DD-RSH-CAM's screened stand-in single point with band energies (7 atoms, 4×4×4 k-mesh, bands at 2 k-points): 83 s on 16 vCPUs (Intel Xeon).", "Our DFT code, r²SCAN single point, 2 runs (7 atoms): 9 s (36 k-points) and 17 s (200 k-points) on 4 vCPUs (AMD EPYC).", "Our DFT code, r²SCAN single point with band energies, 2 runs (7 atoms, 36 k-points): 12 s (bands at 27 k-points) and 20 s (bands at 62 k-points) on 4 vCPUs (AMD EPYC).", "Our DFT code, HSE06 single point with band energies (7 atoms, 4×4×4 k-mesh, bands at 2 k-points): 43 s on 16 vCPUs (AMD EPYC).", "Our DFT code, r²SCAN single point with band energies (7 atoms, 75 k-points, bands at 4 k-points): 11 s on 4 vCPUs (Intel Xeon 6975P-C).", "Our DFT code, r²SCAN DFPT Γ-point phonons, permittivity and Born charges with their ground state (7 atoms, 75 k-points, 7×7×7 k-mesh for the density and further k-points of its own for the field's response): 2.9 min on 4 vCPUs (AMD EPYC).", "pydefect, finite-size charge corrections, 20 runs: 2 to 3 s each on 4 vCPUs, summing to 55 s.", "Its runs, timed or not, include those on the perfect crystal, and the semilocal search for the defect's structures."]}}